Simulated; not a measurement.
{"formula": "SmIrSi3", "space_group": "I4mm", "property": "Mössbauer parameters", "of": {"nucleus": "193Ir"}, "method": {"name": "r²SCAN", "program": "our DFT code", "known_error": "These runs use's own PAW data, which differ from the ground state's."}, "notes": ["Spin–orbit coupling is left out, which can move the gradients at and beside Ir. In our tests it moved some heavy elements' by next to nothing, and Bi's in Bi₂Se₃ by over half.", "The remaining notes are on the crystal's structure and ground state.", "Sm is calculated as trivalent, with its 4f electrons held in the core, so their moment and levels are left out. Its PAW file is pslibrary's, regenerated with an added f projector that was set by agreement with VASP.", "The ground state's values with spin–orbit coupling are our DFT code's without it, plus the changes that VASP finds in r²SCAN, since our DFT code can't add it with our PAW files that hold 4f electrons in the core."], "values": {"sites": {"Ir": {"isomer_shift_mm_per_s": 0.74, "quadrupole_splitting_mm_per_s": -1.55, "Vzz_1e21_V_per_m2": -10.1, "asymmetry": 0, "Vzz_axis": "along c (towards a neighbouring Si)"}}}, "structure": {"cell": {"a": 4.214, "c": 9.797}, "sites": [["Sm", "2a", 0, 0, 0], ["Ir", "2a", 0, 0, 0.3444], ["Si", "2a", 0, 0, 0.5836], ["Si", "4b", 0, 0.5, 0.2343]], "relaxed_in": "r²SCAN", "starting_structure": "a calculated one from the Materials Project"}, "ground_state": {"method": "r²SCAN", "program": "our DFT code", "energy_above_hull_meV_per_atom": 0, "magnetic_order_without_4f_moments": "none"}, "notes_on_the_results": {"notes": ["The parameters are for atoms at rest. Velocities are for the γ ray of 73 keV. The splitting has the sign of eQVzz, for the ground level's tabulated quadrupole moment Q of +751 mb (Stone, IAEA, INDC(NDS)-0833, 2021).", "By Löwdin's projections in our DFT code, Ir's d orbitals hold 8.13 electrons, and dxy + dx²−y² − (dxz + dyz)/2 − dz² is −0.04, with z along the axis of Vzz. These counts move charge from anions to cations, so they compare only between sites with like neighbours, and to about 0.03 electron. A positive imbalance makes Vzz more positive, but uneven p orbitals, which aren't counted, often outweigh it.", "The isomer shift is against Ir metal, from the density at the nucleus by a straight line that is fitted to the measured shifts of 7 sites. So few sites make the known error itself unsure, and five of them are complex ions, which we calculated in salts of our own choice. Any hyperfine field from the 4f moments of Sm is left out."]}, "run_times": {"this_property": ["Our DFT code, r²SCAN single point with electric field gradients (5 atoms, 4,800 k-points): 49 s on 4 vCPUs (Intel Xeon).", "Our DFT code, r²SCAN single point with electric field gradients on a coarser k-mesh as a check (5 atoms, 2,025 k-points): 27 s on 4 vCPUs (Intel Xeon).", "Our DFT code, r²SCAN single point (5 atoms, 1,125 k-points): 14 s on 4 vCPUs (AMD EPYC).", "Together these used 6.0 vCPU-minutes."]}}